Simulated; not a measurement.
{"formula": "Ba4AgGe", "space_group": "C2/c", "property": "relaxed structure and formation energy", "method": {"name": "r²SCAN", "program": "our DFT code", "known_error": "On alloys and other crystals with few anions or none in our tests, it missed measured formation enthalpies by 0.05 eV per atom and volumes by 1.5% on average. Its competing phases and elements may have used any of our builds. Put on one zero, their energies agreed within 0.13 meV per atom in nine of ten, but about one magnetic run in fifty ended in another state."}, "notes": ["A learned potential took the relaxation's first steps, and DFT finished it. No distortion of lower symmetry was looked for, except any that an order of spins or orbitals brings, so the crystal may be unstable against one.", "The hull is built from a list of measured and predicted phases of these elements, in the same method. Most of those were relaxed by a learned potential and then loosely by DFT, which in a few left the potential's cell as it was.", "In our tests the cohesive energies of 22 transition metals missed by 0.4 eV per atom on average, and a compound carries its elements' errors in proportion.", "The states at the Fermi level are averaged over about 0.1 eV.", "A label such as Ba1 counts that element's sites, in the structure's order.", "The formation energy is relative to bcc Ba, fcc Ag and diamond Ge.", "Our list of phases has no other structure of this formula, so none was compared."], "caution": "Some of these results are doubtful; see the notes after them.", "structure": {"cell": {"a": 10.791, "b": 15.334, "c": 8.011, "beta": 127.8}, "sites": [["Ba", "8f", 0.1318, 0.191, 0.1009], ["Ba", "8f", 0.1946, 0.452, 0.251], ["Ag", "4e", 0, 0.002, 0.25], ["Ge", "4e", 0, 0.6335, 0.25]], "relaxed_in": "r²SCAN", "before_relaxation": {"source": "a calculated one from the Alexandria database", "space_group": "C2/c", "cell": {"a": 10.87, "b": 15.369, "c": 7.958, "beta": 127.32}, "sites": [["Ba", "8f", 0.1333, 0.1891, 0.104], ["Ba", "8f", 0.1904, 0.4477, 0.2522], ["Ag", "4e", 0, 0.0001, 0.25], ["Ge", "4e", 0, 0.6345, 0.25]]}}, "values": {"formation_energy_eV_per_atom": -0.339, "energy_above_hull_meV_per_atom": 70, "cohesive_energy_eV_per_atom": 2.82, "band_gap_eV": 0.0, "states_at_fermi_level_per_eV_per_atom": 0.69, "unenhanced_sommerfeld_coefficient_mJ_per_K2_per_mol_of_atoms": 1.62, "density_g_per_cm3": 4.63, "volume_Å3_per_atom": 43.64, "magnetic_order": "ferromagnetic", "kind_of_order_is_decided_in_this_method": false, "net_moment_μB_per_formula_unit": 0.19, "dimensions_of_bonding": 3, "is_polar": false, "nearest_neighbours_Å": {"Ba–Ag": 3.35, "Ba–Ge": 3.45}, "neighbours": {"Ba1": "2 Ge at 3.49 and 3.50 Å, 2 Ag at 3.71 and 3.73 Å and 4 Ba at 3.95 to 4.33 Å", "Ba2": "2 Ag at 3.35 and 3.39 Å, 2 Ge at 3.45 and 3.48 Å and 7 Ba at 3.91 to 4.33 Å", "Ag": "8 Ba at 3.35 to 3.73 Å", "Ge": "8 Ba at 3.45 to 3.50 Å"}, "lowest_mixture_of_other_formulas": [{"formula": "Ba2Ge", "space_group": "Pnma", "share_of_atoms": 0.5, "formation_energy_eV_per_atom": -0.64, "structure_is_from": "the Materials Project"}, {"formula": "BaAg", "space_group": "Pnma", "share_of_atoms": 0.333, "formation_energy_eV_per_atom": -0.267, "structure_is_from": "the Materials Project"}, {"formula": "Ba", "share_of_atoms": 0.167}], "energy_above_that_mixture_meV_per_atom": 70}, "repeats": [{"of": "relaxation and ground state", "report": ["VASP relaxed Ba₄AgGe again in r²SCAN, from our DFT code's structure and magnetic order, with VASP's own PAW files and energies of the elements. Our DFT code's values are in brackets.", "It has space group C2/c, with a = 10.793 Å (10.791 Å), b = 15.342 Å (15.334 Å), c = 7.998 Å (8.011 Å), β = 127.78° (127.80°), and no atom shifted by more than 0.005 Å within the cell.", "Formation energy: −0.339 eV per atom (−0.339).", "Volume: 43.62 Å³ per atom (43.64).", "Net moment: 0.19 μB per formula unit (0.19).", "Largest site moment: 0.06 μB (0.06).", "VASP gave no result for the bands, so that hasn't been repeated.", "VASP's own search ended in a state without moments. Started from the ground state's state, it keeps moments of up to 0.06 μB. On the ground state's k-mesh the state with moments is the lower, by 3.5 meV per atom. VASP's values are for the state with moments. VASP keeps the moments only when it's started from the ground state's state, which is then the lower. VASP didn't rank that order against other magnetic orders."], "run_times": {"this_calculation": ["The learned potential PET-OMat, finite-difference Hessian to precondition DFT's relaxation, 4 runs (12 atoms): 8 to 12 s each on 4 vCPUs (AMD EPYC), summing to 43 s."]}}], "notes_on_the_results": {"notes": ["A rougher run with slight opposed spins ended close enough in energy to parallel spins that those may not be the lowest, so the kind of order isn't decided.", "DFT often gives a metal weak moments that the real one lacks, so this one's may not be real."]}, "run_times": {"relaxation_and_ground_state": ["The learned potential PET-MAD, first guess at the structure, which DFT may not use (12 atoms): 16 s on 4 vCPUs (AMD EPYC).", "Our DFT code, r²SCAN single point, 2 runs (12 atoms): 11 s (60 k-points, light settings) and 34 s (3×3×3 k-mesh, spin-polarised) on 4 vCPUs (AMD EPYC).", "Our DFT code, r²SCAN single point, 7 runs (12 atoms, 60 k-points, spin-polarised, light settings): 11 to 60 s each on 16 vCPUs, summing to 4.0 min.", "Our DFT code, r²SCAN relaxation, 4 runs (12 atoms): from 13 s (168 k-points, 3 steps) to 1.9 min (80 k-points, spin-polarised, 7 steps) on 16 vCPUs, summing to 4.1 min.", "Our DFT code, r²SCAN single point with band energies (12 atoms, 168 k-points, bands at 164 k-points, spin-polarised): 1.7 min on 16 vCPUs (Intel Xeon).", "Together these used 2.7 vCPU-hours."]}}